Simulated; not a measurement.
{"formula": "CuF2", "space_group": "P2_1/c", "property": "relaxed structure and ground state", "method": {"name": "revPBE+D3", "program": "dft", "in_general": "The crystal is relaxed with density functional theory in a plane-wave PAW code, using revPBE+D3, with spin. That is revPBE, a GGA functional, with the D3(BJ) correction for dispersion forces. DFT starts from a learned potential's guess (PET-MAD or PET-OMat) where that lies near the starting structure, and from the starting structure too where the guess goes far. A few collinear magnetic orders are tried wherever a moment survives, and the relaxation keeps the starting symmetry unless such an order lowers it. All this is at 0 K, for perfectly ordered crystals, without zero-point energy, spin–orbit coupling or a Hubbard U."}, "structure": {"cell": {"a": 3.426, "b": 4.597, "c": 5.373, "beta": 120.23}, "sites": [["Cu", "2a", 0, 0, 0], ["F", "4e", 0.2442, 0.2018, 0.7913]], "relaxed_in": "revPBE+D3", "starting_structure": "a measured one from the Crystallography Open Database", "before_relaxation": {"space_group": "P2_1/c", "cell": {"a": 3.309, "b": 4.569, "c": 5.362, "beta": 121.11}, "sites": [["Cu", "2a", 0, 0, 0], ["F", "4e", 0.2558, 0.2032, 0.7951]]}}, "values": {"volume_Å3_per_atom": 12.18, "density_g_per_cm3": 4.61, "formation_energy_eV_per_atom": -1.306, "band_gap_eV": 0.66, "least_direct_gap_eV": 0.87, "magnetic_order": "antiferromagnetic", "net_spin_moment_μB_per_formula_unit": 0.0, "largest_atomic_spin_moment_μB": 0.63}, "measured": ["Measured at an unlisted temperature: a = 3.309 Å, b = 4.569 Å, c = 5.362 Å and β = 121.11° (Fischer et al., Journal of Physics and Chemistry of Solids 35, 1683, 1974; COD 1533167). The relaxed volume is 5.3% larger. In the measured cell, the relaxed fractional coordinates put every atom within 0.04 Å of its measured place."], "notes_on_the_results": {"notes": ["Relaxed CuF₂: space group P2_1/c, 6 atoms in the primitive cell, 12.18 Å³ per atom, 4.61 g/cm³", "Neighbours: Cu has 6 F (2 at 1.93, 2 at 1.94 and 2 at 2.43 Å) [CuF₆ octahedron, uneven bonds, angles 77 to 103°]. F has 3 Cu (1 at 1.93, 1 at 1.94 and 1 at 2.43 Å, the nearest two 132° apart). The shortest Cu–Cu distance is 3.43 Å.", "The strongest bonds, judged by their lengths, form a three-dimensional network, which would be layers without the Cu–F bonds of 2.43 Å or more.", "Formation energy: −1.306 eV per atom, from fcc Cu (space group Fm-3m) and F₂ molecules.", "Magnetism: antiferromagnetic, with no net moment. Spins are opposed in all of the Cu–Cu pairs at 3.43 Å and in all at 3.54 Å. The spins form alternating (1 0 −2) layers, 2.6 Å apart. The moments within atomic spheres, whose radii are about 0.4 of each atom's shortest bond and so grow with it, are Cu ±0.63 μB.", "This is the lowest state found from 11 collinear starts. On the structure relaxed from parallel spins, rougher runs with fewer k-points give the states these energies in meV per Cu, by the share of Cu–Cu pairs that are opposed: this order (all at 3.39 Å, all at 3.53 Å and none at 4.57 Å), −30; none at 3.39 Å, all at 3.53 Å and none at 4.57 Å, −20; none at 3.39 Å, half at 3.53 Å and all at 4.57 Å, −17.1; none at 3.39 Å, half at 3.53 Å and none at 4.57 Å, −16.2; parallel, 0. With each relaxed and with the full k-points, this state lies 37 meV per Cu below parallel spins. The list leaves out further states, from −8.8 up. In the list, the state at 0 is a metal.", "Band gap (revPBE+D3): 0.66 eV, indirect. The least direct gap is 0.87 eV. That is in the zone of the magnetic cell, which is twice as large as the crystal's primitive cell and folds its bands."]}, "run_times": {"this_calculation": ["revPBE+D3 single point, 15 runs: from 4 s (6 atoms, 270 k-points, light settings) to 19 s (12 atoms, 144 k-points, spin-polarised, light settings) on 4 vCPUs (AMD EPYC), summing to 2.5 min.", "revPBE+D3 relaxation, 4 runs (spin-polarised): from 4 s (12 atoms, 240 k-points, 2 steps) to 17 s (6 atoms, 1,232 k-points, 2 steps) on 16 vCPUs, summing to 42 s.", "revPBE+D3 single point with band energies, 2 runs (12 atoms, 240 k-points, spin-polarised): 5 s (bands at 44 k-points) and 9 s (bands at 257 k-points) on 16 vCPUs (AMD EPYC).", "s-dftd3, D3 dispersion energies at several volumes (6 atoms): 1 s on 4 vCPUs (AMD EPYC).", "Together these used 25 vCPU-minutes."]}}